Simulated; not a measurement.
{"formula": "Ni(OH)2", "space_group": "P-3m1", "property": "relaxed structure and formation energy", "method": {"name": "r²SCAN+U+rVV10 (U = 2.4 eV on Ni)", "program": "dft", "known_error": "On oxides and halides with a U in our tests, it missed measured formation enthalpies by 0.03 eV per atom and volumes by 2% on average. Its competing phases and elements may have used any of our builds. Put on one zero, their energies agreed within 0.13 meV per atom in nine of ten, but about one magnetic run in fifty ended in another state."}, "notes": ["The hull is built from a list of measured and predicted phases of these elements, in the same method. Most of those were relaxed by a learned potential and then loosely by DFT, which in a few left the potential's cell as it was.", "The energies of the metals with a U, and of O₂, F₂ and Cl₂, each have a shift that is fitted to measured formation enthalpies.", "The formation energy leaves out zero-point energy, which matters with so much hydrogen.", "The formation energy is relative to Ni's fitted energy, O₂'s fitted energy and H₂ molecules.", "Its gap is called direct or indirect in the zone of the magnetic cell, which is twice as large as the crystal's primitive cell and folds its bands.", "In our tests on oxides of divalent Mn or Ni, the gap in r²SCAN with a U was mostly too narrow, by up to 1.8 eV.", "r²SCAN+U+rVV10 can choose the wrong magnetic order, or give one to a crystal that really has none."], "caution": "Some of these results are doubtful; see the notes after them.", "values": {"formation_energy_eV_per_atom": -1.158, "energy_above_hull_meV_per_atom": 0, "band_gap_eV": 3.66, "gap_is_direct": true, "least_direct_gap_eV": 3.66, "density_g_per_cm3": 4.07, "volume_Å3_per_atom": 7.56, "magnetic_order": "antiferromagnetic", "kind_of_order_is_decided_in_this_method": true, "net_moment_μB_per_formula_unit": 0.0, "dimensions_of_bonding": 2, "is_polar": false, "nearest_neighbours_Å": {"O–H": 0.96, "Ni–O": 2.07}, "neighbours": {"Ni": "6 O at 2.07 Å [NiO₆ octahedron, angles 82 to 98°]", "O": "1 H at 0.96 Å and 3 Ni at 2.07 Å", "H": "1 O at 0.96 Å, facing 3 O at 2.33 Å (O–H···O 129°)"}, "shortest_distances_of_other_pairs_Å": {"Ni–Ni": 3.12}, "lowest_mixture_of_other_formulas": [{"formula": "H2O", "space_group": "R-3", "share_of_atoms": 0.6, "formation_energy_eV_per_atom": -1.085, "structure_is_from": "the Materials Project"}, {"formula": "NiO", "space_group": "Fm-3m", "share_of_atoms": 0.4, "formation_energy_eV_per_atom": -1.23, "structure_is_from": "the Materials Project"}], "energy_above_that_mixture_meV_per_atom": -15}, "measured": ["The measured magnetic order is antiferromagnetic, with ferromagnetic layers, at 2.1 K, by magnetometry (Wang et al., Nature Communications, 2020).", "The measured Néel temperature is 24.8 K, by magnetometry (Wang et al., Nature Communications, 2020).", "The measured heat capacity is 16.4 J/(K·mol of atoms), at 298 K, by low-temperature calorimetry (quoted by Hummel and Thoenen, PSI Report TM-44-14-05, 2014).", "The measured standard entropy is 16 J/(K·mol of atoms), at 298 K, from low-temperature heat capacities (quoted by Hummel and Thoenen, PSI Report TM-44-14-05, 2014).", "The measured highest infrared-active phonon that isn't an LO mode is 3639 cm⁻¹, at 295 K, by infrared spectroscopy (quoted by Mockenhaupt, thesis, 1999).", "A real order can be non-collinear, or repeat over a longer distance than any of the few arrangements that are calculated.", "Measured: band gap 3.5 eV (powder, UV-Vis diffuse reflectance edge).", "Measured: density 3.948 g/cm³ (β).", "Measured: density 3850 kg/m³ (β).", "Measured: density 3.946 g/cm³ (β).", "Measured: formation enthalpy -129.1 kcal/mol (298 K, EMF and calorimetry).", "Measured: formation enthalpy -529.7 kJ/mol (298 K).", "Measured: formation enthalpy -129.8 kcal/mol (298 K).", "Measured: optical gap 3.7 eV (approximate, p-type, discharged electrode material, optical absorption).", "Measured: volume 7.80 Å³/atom (293 K, diffraction)."], "structure": {"cell": {"a": 3.124, "c": 4.474}, "sites": [["Ni", "1a", 0, 0, 0], ["O", "2d", "1/3", "2/3", 0.2267], ["H", "2d", "1/3", "2/3", 0.4421]], "relaxed_in": "r²SCAN+U+rVV10 (U = 2.4 eV on Ni)", "before_relaxation": {"source": "a calculated one from the Materials Project", "space_group": "P-3m1", "cell": {"a": 3.125, "c": 4.473}, "sites": [["Ni", "1a", 0, 0, 0], ["O", "2d", "1/3", "2/3", 0.2249], ["H", "2d", "1/3", "2/3", 0.4409]]}}, "notes_on_the_results": {"notes": ["A learned potential took the relaxation's first steps, and DFT finished it. Its relaxation looked for no distortion of lower symmetry, except any that an order of spins or orbitals brings. A separate calculation of its harmonic phonons, in the same method, gave an imaginary mode. That may mean that the crystal would distort at 0 K, but in a metal or a magnet it can also be only an error of that calculation. These values are for the structure as given.", "Through its 6 O, Ni shares edges with 6 Ni.", "The strongest bonds, judged by their lengths, form layers, and the shortest contact between those is H–H at 1.88 Å. Between atoms other than H it is O–O at 3.04 Å.", "Another structure of this formula, one from OQMD in space group Cm, lies 3 meV per atom below the crystal, which counts as a tie, and its volume is about 2% smaller.", "The relaxed crystal is itself among the listed phases, one from the Materials Project, and the Materials Project or the COD lists a sample in its space group.", "Occupations of the d shells' natural orbitals, out of 1 for each spin, with U = 2.4 eV on Ni: Ni, majority 1.00 × 5 and minority 1.00 × 3, 0.13 × 2."]}, "run_times": {"relaxation_and_ground_state": ["r²SCAN+U+rVV10 single point, 7 runs: from 3 s (10 atoms, 144 k-points, spin-polarised, light settings) to 10 s (5 atoms, 288 k-points, spin-polarised) on 4 vCPUs, summing to 40 s.", "r²SCAN+U+rVV10 single point (20 atoms, 72 k-points, spin-polarised, light settings): 5 s on 16 vCPUs (AMD EPYC).", "r²SCAN+U+rVV10 relaxation, 3 runs (spin-polarised): from 5 s (5 atoms, 288 k-points, 8 steps) to 10 s (10 atoms, 576 k-points, 2 steps) on 4 vCPUs, summing to 23 s.", "r²SCAN+U+rVV10 single point with band energies, 2 runs (10 atoms, 576 k-points, spin-polarised): 5 s (bands at 17 k-points) and 9 s (bands at 122 k-points) on 4 vCPUs (AMD EPYC 9R45).", "Together these used 6.5 vCPU-minutes."]}}